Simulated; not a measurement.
{"formula": "CsTl(SO4)2", "space_group": "R-3", "property": "refractive index and optical absorption", "method": {"name": "r²SCAN by independent particles, moved to HSE06's gap, without excitons, local fields, phonons or spin–orbit coupling", "program": "dft", "known_error": "In our tests on 54 crystals with direct gaps over 1.2 eV, it missed the refractive index measured below the gap by 3% on average, while Abbe numbers were about a quarter too high, and absorption near the edge was often only half the measured."}, "notes": ["If p, d or f levels of Tl form a band edge, spin–orbit coupling mixes them, which can brighten a weak or forbidden transition, though not one that parity forbids.", "Coordinates of k are in the reciprocal axes of the conventional cell.", "The remaining notes are on the crystal's structure and ground state.", "The gap in r²SCAN is typically 20 to 30% too narrow, by our tests."], "values": {"refractive_index_at_long_wavelengths": 1.69, "electronic_permittivity": 2.84, "refractive_index_at_589_nm": 1.71, "refractive_index_at_589_nm_by_polarisation": {"across c": 1.7, "along c": 1.73}, "birefringence_at_long_wavelengths": 0.024, "birefringence_at_589_nm": 0.03, "abbe_number": 32, "onset_of_direct_absorption_at_1_per_μm_eV": 4.5, "onset_above_band_gap_eV": 0.19, "onset_of_direct_absorption_at_10_per_μm_eV": 4.67, "direct_absorption_at_589_nm_per_μm": 0, "efficiency_of_an_ideal_solar_cell_0.5_μm_thick_by_direct_absorption_percent": 0.0}, "structure": {"cell": {"a": 5.018, "c": 26.67}, "sites": [["Cs", "3a", 0, 0, 0], ["Tl", "3b", 0, 0, 0.5], ["S", "6c", 0, 0, 0.2355], ["O", "6c", 0, 0, 0.29], ["O", "18f", 0.0034, 0.282, 0.2166]], "relaxed_in": "r²SCAN", "starting_structure": "a calculated one from the Alexandria database"}, "ground_state": {"method": "r²SCAN", "program": "dft", "energy_above_hull_meV_per_atom": 0, "magnetic_order": "none"}, "notes_on_the_results": {"notes": ["Every transition is moved up by 1.18 eV, which makes the least direct gap 4.42 eV, as in HSE06. The band gap in HSE06 is 4.32 eV, and without phonons nothing is absorbed between the two.", "The transition across r²SCAN's least direct gap, at a point near k = (0, 0, 0.75), is weak: its Kane energy 2|p|²/m is 0.03 eV, as a mean over polarisations (0.04 across c and 0.00 along c). That is summed over the 2 transitions within about 0.03 eV of the lowest. The first transition at that point whose mean Kane energy is 1 eV or more lies 1.91 eV higher.", "The polarisations' onsets lie close together: their spread, from where one reaches 1 per μm to where all do, is 0.04 eV.", "Up to 11 eV, the mean ε₂, smoothed by 0.1 eV, has peaks of 3.2 at 4.9 eV, 1.9 at 6.6 eV and 1.6 at 7.8 eV.", "The onsets share the error of HSE06's gap. In our tests on crystals other than halides to which it gave 4 to 6 eV, HSE06 missed 14 measured band gaps by 0.4 eV on average, nearly always too narrow, and 28 edges of absorption by as much, either way."]}, "run_times": {"this_property": ["HSE06 single point with band energies (12 atoms, 32 k-points, bands at 2 k-points): 11 s on 16 vCPUs (Intel Xeon).", "r²SCAN single point with independent-particle optics (12 atoms, 108 k-points, 82 bands, k·p interpolation between the k-points): 43 s on 4 vCPUs (Intel Xeon).", "r²SCAN single point with independent-particle optics (12 atoms, 108 k-points, 1 k-point for the optics, 21 empty bands): 21 s on 4 vCPUs (Intel Xeon).", "Together these used 7.2 vCPU-minutes."]}}